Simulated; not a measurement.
{"formula": "CuAuSb", "space_group": "P4/nmm", "property": "electric field gradients and quadrupole couplings", "method": {"name": "r²SCAN", "program": "dft", "known_error": "These runs use's own PAW data, which differ from the ground state's."}, "notes": ["The gradients are for atoms at rest. Vzz is the tensor's principal value of largest size. A coupling is the size of eQVzz/h, for the isotope's tabulated quadrupole moment Q (Stone, IAEA, INDC(NDS)-0833, 2021).", "Spin–orbit coupling is left out, which can move the gradients at and beside Au and Sb. In our tests it moved some heavy elements' by next to nothing, and Bi's in Bi₂Se₃ by over half."], "caution": "Some of these results are doubtful; see the notes after them.", "structure": {"origin_choice": 2, "cell": {"a": 4.206, "c": 6.33}, "sites": [["Cu", "2a", 0.75, 0.25, 0], ["Au", "2c", 0.25, 0.25, 0.2673], ["Sb", "2c", 0.25, 0.25, 0.7099]], "relaxed_in": "r²SCAN", "starting_structure": "a calculated one from the Alexandria database"}, "values": {"sites": {"Cu": {"Vzz_1e21_V_per_m2": null}, "Au": {"Vzz_1e21_V_per_m2": -3.84, "asymmetry": 0.0, "Vzz_axis": "along c (towards a neighbouring Sb)", "isotope": "197Au", "quadrupole_coupling_size_MHz": 50.8, "highest_NQR_line_MHz": 25.4}, "Sb": {"Vzz_1e21_V_per_m2": -9.24, "asymmetry": 0.0, "isotope": "121Sb", "quadrupole_coupling_size_MHz": 121, "highest_NQR_line_MHz": 36.4}}}, "ground_state": {"method": "r²SCAN", "program": "dft", "energy_above_hull_meV_per_atom": 70, "magnetic_order": "none"}, "notes_on_the_results": {"notes": ["In 10²¹ V/m², Vzz comes out as +0.2 (asymmetry 0.00) at Cu. That isn't given as a value, since it changes much with the k-points.", "By Löwdin's projections in the DFT code, Au's d orbitals hold 9.70 electrons, and dxy + dx²−y² − (dxz + dyz)/2 − dz² is −0.01, with z along the axis of Vzz. These counts move charge from anions to cations, so they compare only between sites with like neighbours, and to about 0.03 electron. A positive imbalance makes Vzz more positive, but uneven p orbitals, which aren't counted, often outweigh it.", "The gradient at Au is less sure than the known error says. Those of linear gold(I) were 11 to 38% too small, and those of square-planar gold(III) up to 1.9 mm/s off, most of all where the measured one is near zero.", "At Sb, a coarser mesh of k-points may change the gradient by up to a quarter, or by 0.04 × 10²¹ V/m² where it is small."]}, "run_times": {"this_property": ["r²SCAN single point with electric field gradients (6 atoms, 3,528 k-points): 71 s on 4 vCPUs (Intel Xeon).", "r²SCAN single point with electric field gradients on a coarser k-mesh as a check (6 atoms, 1,620 k-points): 48 s on 4 vCPUs (Intel Xeon).", "r²SCAN single point (6 atoms, 810 k-points): 21 s on 4 vCPUs (AMD EPYC).", "Together these used 9.3 vCPU-minutes."]}}